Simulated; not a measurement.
{"material": "amorphous Sb₃₅Te₃₇Se₂₈", "family": "selector and phase-change alloys", "design": {"base": "Sb", "second": "Te", "second_percent": 37, "third": "Se", "third_percent": 28, "fourth": null, "fourth_percent": 0}, "nominal_atomic_percent": {"Sb": 35.0, "Se": 28.0, "Te": 37.0}, "method": "One cell of this glass, which learned potentials quenched from the melt and DFT then relaxed. One cell's values scatter about the glass's. The melts were cooled under a load, which was chosen to bring six trial glasses near their measured densities. So fast a quench leaves more disorder than a real glass has, and the composition may really crystallise or unmix. VASP then calculated the cells in r²SCAN+rVV10 at one k-point, without spin. A cell counts as relaxed if no force is over 0.15 eV/Å. A learned potential proposes how the ions follow a strain or a field, and directions in which it slides are pinned. That can leave one cell's modulus a fifth too high. The moduli are Voigt's averages, an upper bound. Neighbours are counted within 0.4 Å of the sum of their covalent radii but not across four-membered rings, and their means are over the atoms. The mean bond length averages each kind of bond's median. The formation energy is from the elements' crystals and molecules, whose runs had their own cutoff and k-meshes, with no correction. The electrons' responses are plain r²SCAN's. The spectrum is of independent electrons on a finer mesh, with the empty bands raised by HSE06's shift. Tauc's line is fitted where α is 100,000 to 400,000 per cm. The index is at 1550 nm, from that spectrum alone. The index leaves out the defects' absorption, below the Tauc gap or under 0.25 eV in r²SCAN. A nearly gapless cell's index can be a fifth from the others'.", "check_against_measurements": {"summary": "Against measurements on chalcogenide films and glasses, this method's mean error, and its root-mean-square error in a change, were: density 3% low and 4% (32 cases, and 1 with no value); Young's modulus 14% low and 20% (32 cases); index 7% high and 11% (18 cases); dielectric constant κ 4% high and 24% (8 cases, and 2 with no value); Tauc gap 22% low and 29% (27 cases). Over amorphous materials of all sorts, they were 1% high and 2% for 50 bond lengths, and 1% high and 13% for 53 coordination numbers. Between like materials the Tauc gap did no better than predicting no change. There were too few cases to judge dielectric constant κ. No formation energy or thermal conductivity was compared.", "properties": {"density": {"bar": "met", "least_change_taken_as_resolved": "10%"}, "Young's modulus": {"bar": "missed, with an error in a change of 20%, against a bar of 13% and 44% for predicting no change", "least_change_taken_as_resolved": "22%"}, "refractive index": {"bar": "missed, with an error in a change of 11%, against a bar of 3.5% and 22% for predicting no change", "least_change_taken_as_resolved": "13%"}, "mean bond length": {"bar": "missed, with an error in a change of 2.7% among films, against a bar of 2% and 22% for predicting no change", "least_change_taken_as_resolved": "4%"}, "mean coordination number": {"bar": "missed, with an error in a change of 13% (15% among films), against a bar of 10% and 69% for predicting no change", "least_change_taken_as_resolved": "17%"}}, "failed": {"Tauc gap, between like materials": "an error in a change of 29%, against a bar of 9% and 24% for predicting no change"}}, "atoms_in_the_cell": {"Sb": 34, "Se": 27, "Te": 36}, "density_g_per_cm3": 5.609, "youngs_modulus_gpa": 21.953, "mean_coordination": 2.536, "mean_bond_length_angstrom": 2.786, "formation_energy_ev_per_atom": -0.083, "bulk_modulus_gpa": 18.269, "shear_modulus_gpa": 8.445, "failures": [], "structure_from_the_learned_potential": {"cubic_cell_side_angstrom": 14.511, "positions_angstrom": {"Sb": [[7.695, 1.032, 4.93], [2.137, 2.439, 0.522], [6.608, 11.177, 0.026], [5.712, 1.591, 13.118], [7.808, 9.124, 11.408], [13.558, 14.328, 3.768], [8.299, 6.34, 9.536], [7.896, 6.997, 0.621], [10.725, 8.975, 2.43], [0.312, 10.463, 2.649], [3.962, 8.271, 4.403], [13.987, 1.437, 12.477], [14.394, 8.484, 9.466], [14.015, 8.426, 13.331], [14.367, 7.585, 5.297], [2.429, 4.431, 6.125], [3.287, 9.913, 11.676], [5.659, 3.433, 2.197], [13.202, 4.584, 7.893], [4.159, 7.395, 8.819], [12.437, 14.144, 1.03], [4.479, 5.364, 13.383], [4.575, 11.75, 6.113], [9.958, 3.114, 14.379], [0.165, 12.45, 10.574], [10.489, 12.32, 5.192], [11.048, 8.1, 7.425], [2.949, 12.864, 14.406], [8.756, 4.817, 4.339], [1.146, 1.699, 8.704], [13.993, 4.608, 2.635], [9.482, 0.884, 11.259], [2.781, 0.482, 4.925], [7.678, 9.852, 7.206]], "Se": [[0.414, 0.111, 0.079], [4.222, 1.019, 1.247], [13.01, 9.767, 11.292], [2.934, 13.927, 7.292], [3.513, 4.891, 1.325], [10.513, 3.221, 11.791], [13.007, 11.918, 4.671], [3.89, 11.077, 1.695], [5.473, 9.616, 8.933], [4.642, 13.341, 4.045], [1.347, 13.366, 3.242], [13.178, 9.702, 7.443], [1.442, 11.121, 13.093], [12.234, 2.436, 0.818], [13.322, 11.432, 0.67], [0.832, 6.145, 7.634], [14.143, 3.329, 10.083], [0.94, 2.496, 2.897], [6.7, 4.0, 13.917], [5.993, 9.895, 4.686], [8.518, 2.661, 2.836], [4.589, 6.496, 6.403], [9.877, 9.772, 5.37], [5.809, 5.727, 10.046], [1.434, 6.004, 3.824], [8.071, 9.265, 1.826], [13.504, 8.215, 2.661]], "Te": [[7.024, 13.091, 9.387], [10.039, 12.43, 2.308], [0.554, 5.343, 0.089], [14.252, 13.366, 7.836], [10.406, 6.142, 1.922], [11.318, 9.653, 14.207], [0.166, 2.504, 6.016], [4.778, 2.824, 4.917], [8.022, 7.067, 6.854], [8.629, 11.569, 12.519], [5.626, 8.658, 13.653], [12.883, 5.819, 12.972], [8.647, 0.534, 14.004], [2.136, 10.048, 5.539], [9.752, 7.557, 12.84], [9.683, 10.042, 9.33], [12.121, 13.925, 12.038], [11.555, 12.789, 8.249], [10.788, 0.956, 8.043], [10.536, 1.357, 5.298], [5.281, 0.852, 8.959], [2.479, 8.998, 1.312], [3.435, 3.46, 8.691], [7.486, 13.293, 2.947], [9.554, 4.047, 8.326], [11.994, 6.043, 5.376], [2.036, 10.761, 9.222], [1.928, 7.38, 11.828], [1.865, 0.175, 11.281], [7.437, 12.995, 6.656], [12.029, 6.523, 9.75], [7.282, 3.544, 6.678], [6.954, 2.416, 10.596], [5.094, 12.765, 12.554], [6.463, 6.051, 3.251], [3.328, 3.125, 12.118]]}}, "structure_relaxed_by_dft": {"cubic_cell_side_angstrom": 14.762, "positions_angstrom": {"Sb": [[7.955, 1.166, 5.01], [1.967, 2.57, 0.533], [6.62, 11.393, 0.034], [5.34, 1.889, 13.312], [8.126, 9.615, 11.545], [13.924, 14.504, 3.924], [7.938, 6.64, 9.739], [8.092, 7.236, 0.409], [10.88, 9.255, 2.401], [0.501, 10.603, 2.907], [4.161, 8.322, 4.476], [13.202, 1.93, 13.234], [14.696, 8.617, 9.555], [14.396, 8.404, 13.395], [14.591, 7.622, 5.443], [2.407, 4.357, 6.358], [3.396, 10.042, 11.766], [5.852, 3.49, 2.139], [13.544, 4.336, 8.21], [4.092, 7.904, 8.676], [12.912, 13.996, 1.211], [4.204, 5.597, 13.93], [4.79, 11.858, 6.163], [9.781, 3.214, 14.682], [0.352, 12.785, 10.943], [10.81, 12.476, 5.268], [11.333, 8.17, 7.643], [2.925, 13.078, 14.435], [9.162, 5.125, 3.891], [1.38, 1.449, 8.894], [14.145, 4.53, 2.871], [9.602, 0.704, 11.679], [2.938, 0.38, 5.176], [7.956, 10.046, 7.233]], "Se": [[0.211, 0.353, 14.586], [4.342, 1.103, 0.859], [13.323, 9.781, 11.451], [3.105, 14.025, 7.501], [3.525, 4.773, 1.626], [10.639, 3.099, 12.073], [13.364, 12.097, 4.838], [3.852, 11.374, 1.603], [5.637, 9.961, 8.842], [4.771, 13.516, 4.099], [1.531, 13.676, 3.449], [13.419, 9.812, 7.591], [1.548, 11.18, 13.228], [12.073, 2.362, 0.85], [13.839, 11.563, 0.818], [0.848, 5.957, 7.878], [14.5, 2.991, 10.264], [0.814, 2.397, 2.967], [6.503, 4.215, 13.951], [6.147, 10.003, 4.705], [8.84, 2.817, 2.708], [4.62, 6.623, 6.481], [10.255, 9.91, 5.497], [5.436, 6.17, 10.159], [1.287, 5.897, 4.042], [8.294, 9.396, 1.787], [13.777, 8.484, 2.976]], "Te": [[7.321, 13.391, 9.385], [10.198, 12.53, 2.401], [0.473, 5.365, 0.294], [14.499, 13.554, 8.142], [10.752, 6.337, 1.726], [11.648, 9.84, 14.412], [0.326, 2.342, 6.251], [4.982, 2.797, 4.788], [8.199, 7.18, 7.014], [8.833, 11.919, 12.962], [5.828, 8.814, 13.85], [13.447, 5.718, 12.897], [8.401, 0.71, 14.292], [2.384, 10.069, 5.78], [10.051, 7.928, 12.974], [9.916, 10.388, 9.421], [12.083, 14.213, 12.549], [11.741, 13.344, 8.499], [11.156, 1.239, 7.964], [10.853, 1.381, 5.233], [5.597, 0.92, 9.017], [2.505, 9.234, 1.32], [3.528, 3.339, 8.882], [7.602, 13.416, 3.187], [8.996, 4.015, 8.955], [12.172, 6.166, 5.597], [1.933, 10.982, 9.393], [2.036, 7.524, 11.922], [2.332, 14.758, 11.343], [7.719, 13.27, 6.616], [12.334, 6.454, 9.912], [7.202, 3.611, 6.605], [7.121, 2.622, 10.574], [5.21, 12.876, 12.784], [6.635, 6.145, 3.046], [3.004, 3.519, 12.444]]}}, "run_times": ["melt and quench on a learned NEP in LAMMPS, and an anneal on PET-MAD-S 1.6, 6 runs (97 to 103 atoms): 921 to 1,002 s each on 4 vCPUs (AMD EPYC).", "r²SCAN+rVV10 relaxation in VASP, 5 runs (97 to 103 atoms): 1,165 to 2,730 s each on 16 vCPUs (AMD EPYC, Intel Xeon).", "a step, with no result, 3 runs: 90 to 110 s each on 16 vCPUs (AMD EPYC, Intel Xeon).", "r²SCAN+rVV10 elastic constants in VASP, 5 runs (97 to 103 atoms): 890 to 1,659 s each on 16 vCPUs (AMD EPYC, Intel Xeon).", "HSE06 levels in VASP, 3 runs (97 to 103 atoms): 170 to 261 s each on 16 vCPUs (AMD EPYC, Intel Xeon).", "r²SCAN optical spectrum in VASP, 3 runs (97 to 103 atoms): 446 to 764 s each on 16 vCPUs (AMD EPYC, Intel Xeon)."]}